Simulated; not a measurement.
{"formula": "LaZrAsO", "space_group": "P4/nmm", "property": "relaxed structure and formation energy", "method": {"name": "r²SCAN", "program": "dft", "known_error": "On compounds other than oxides and halides in our tests, it missed measured formation enthalpies by 0.06 eV per atom and volumes by 1.6% on average. Its competing phases and elements may have used any of our builds. Put on one zero, their energies agreed within 0.13 meV per atom in nine of ten, but about one magnetic run in fifty ended in another state."}, "notes": ["A learned potential took the relaxation's first steps, and DFT finished it. No distortion of lower symmetry was looked for, except any that an order of spins or orbitals brings, so the crystal may be unstable against one.", "The hull is built from a list of measured and predicted phases of these elements, in the same method. Most of those were relaxed by a learned potential and then loosely by DFT, which in a few left the potential's cell as it was.", "In our tests the cohesive energies of 22 transition metals missed by 0.4 eV per atom on average, and a compound carries its elements' errors in proportion.", "The states at the Fermi level are averaged over about 0.1 eV.", "Our list of phases has no other structure of this formula, so none was compared."], "values": {"formation_energy_eV_per_atom": -2.237, "energy_above_hull_meV_per_atom": 144, "cohesive_energy_eV_per_atom": 6.07, "band_gap_eV": 0.0, "states_at_fermi_level_per_eV_per_atom": 0.51, "unenhanced_sommerfeld_coefficient_mJ_per_K2_per_mol_of_atoms": 1.2, "density_g_per_cm3": 6.28, "volume_Å3_per_atom": 21.22, "magnetic_order": "none", "dimensions_of_bonding": 3, "is_polar": false, "nearest_neighbours_Å": {"La–O": 2.42, "Zr–As": 2.72}, "neighbours": {"La": "4 O at 2.42 Å and 4 As at 3.54 Å [1 more As at 4.05 Å]", "Zr": "4 As at 2.72 Å and 4 Zr at 3.03 Å [ZrAs₄ tetrahedron, angles 104 to 112°]", "As": "4 Zr at 2.72 Å and 4 La at 3.54 Å", "O": "4 La at 2.42 Å"}, "shortest_distances_of_other_pairs_Å": {"La–La": 3.77}, "lowest_mixture_of_other_formulas": [{"formula": "La2Zr2O7", "space_group": "Fd-3m", "share_of_atoms": 0.393, "formation_energy_eV_per_atom": -3.801, "structure_is_from": "the Materials Project"}, {"formula": "LaAs", "space_group": "Fm-3m", "share_of_atoms": 0.357, "formation_energy_eV_per_atom": -1.838, "structure_is_from": "the Materials Project"}, {"formula": "Zr3As", "space_group": "P4_2/n", "share_of_atoms": 0.171, "formation_energy_eV_per_atom": -0.834, "structure_is_from": "the Materials Project"}, {"formula": "Zr7As4", "space_group": "C2/m", "share_of_atoms": 0.079, "formation_energy_eV_per_atom": -1.126, "structure_is_from": "the Materials Project"}], "energy_above_that_mixture_meV_per_atom": 144}, "structure": {"origin_choice": 2, "cell": {"a": 4.291, "c": 9.221}, "sites": [["La", "2c", 0.25, 0.25, 0.3791], ["Zr", "2a", 0.75, 0.25, 0], ["As", "2c", 0.25, 0.25, 0.8179], ["O", "2b", 0.75, 0.25, 0.5]], "relaxed_in": "r²SCAN", "before_relaxation": {"source": "a calculated one from the Open Quantum Materials Database", "space_group": "P4/nmm", "origin_choice": 2, "cell": {"a": 4.285, "c": 9.191}, "sites": [["La", "2c", 0.25, 0.25, 0.3785], ["Zr", "2a", 0.75, 0.25, 0], ["As", "2c", 0.25, 0.25, 0.8148], ["O", "2b", 0.75, 0.25, 0.5]]}}, "notes_on_the_results": {"notes": ["Through its 4 As and 4 O, La shares faces with 4 La, edges with 4 La and 4 Zr, and corners with 4 La and 8 Zr. Through its 4 As, Zr shares edges with 4 La and 4 Zr, and corners with 8 La and 4 Zr (Zr–As–Zr 104°).", "The formation energy is relative to double hcp La, ω-Zr (lower in r²SCAN than its usual form), black As (not its usual form) and O₂ molecules.", "No lower state came from starting with parallel or opposed spins. The relaxation ended with a net 0.09 μB in its cell of 8 atoms, which counts as only a trace, so the final run had no spin."]}, "run_times": {"relaxation_and_ground_state": ["The learned potential PET-MAD, first guess at the structure, which DFT may not use (8 atoms): 12 s on 4 vCPUs (AMD EPYC).", "r²SCAN single point, 10 runs: from 6 s (8 atoms, 192 k-points, light settings) to 36 s (8 atoms, 192 k-points, spin-polarised, light settings) on 4 vCPUs (Intel Xeon), summing to 2.8 min.", "r²SCAN single point, 2 runs (16 atoms, spin-polarised, light settings): 11 s (96 k-points) and 13 s (100 k-points) on 16 vCPUs.", "r²SCAN relaxation, 2 runs (8 atoms, 256 k-points, spin-polarised, 7 steps): 18 to 19 s each on 16 vCPUs (AMD EPYC).", "r²SCAN single point with band energies (8 atoms, 294 k-points, bands at 144 k-points): 6 s on 16 vCPUs (AMD EPYC).", "Together these used 30 vCPU-minutes."]}}